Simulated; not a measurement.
{"title": "The residual resistivity of Ru (hcp) with Ge on sites of Ru, 3.1 for each 100 of all its sites", "composition, at.%": {"Ru": 96.9, "Ge": 3.1}, "the perfect crystal": "Ru (hcp), P6_3/mmc (194)", "series": ["The residual resistivity of Ru (hcp) with Ge on sites of Ru", "The residual resistivity of Ru (hcp) with defects, about 3 for each 100 of all the crystal's sites", "The residual resistivity of metals with Ge on sites of the host, about 3 for each 100 of all the crystal's sites"], "method": "The Kubo–Greenwood formula, summed by our own script on the levels and velocities of plane-wave PAW DFT in VASP 6.6.1, in r²SCAN, PBEsol and LDA, all on structures that PBEsol relaxed at 400 eV on 2×2×2 k-points. Each method has one self-consistent run on each cell, on 8 other inequivalent k-points, at 400 eV, with a Gaussian smearing of 0.1 eV and the PBE PAW datasets Ge and Ru. The runs have no spin, and no moments were tried. A periodic cell conducts perfectly by itself, so each one's conductivity, as a mean over directions, was summed with an added scattering rate η of 0.1 to 0.5 eV (a Lorentzian's half width), and fitted to 1/(ρ + aη) + cη. The result is the cells' mean ρ, and the extrapolation is our own. The atoms are at rest, so it leaves out phonons, as well as grain boundaries, surfaces, spin–orbit coupling and localisation beyond the cell.", "structures found by": "Three supercells of different shapes each had 192 Ru sites. In each, 6 random Ru atoms were replaced by Ge. Each cell was shaken and relaxed on the learned potential PET-MAD, and PBEsol then relaxed its atoms and its cell. The disorder is frozen in, and wasn't annealed. We didn't calculate whether the crystal would hold so much, or would hold it in this form, so a real film may instead have other defects, clusters or a second phase.", "our tests": "We compared about 680 of our results with about 3 defects for each 100 sites, in PBEsol, with the dilute limit by another method and program, which they needn't match exactly. In hosts with ample carriers, about 530 defects with no spin gave a median of 0.99 times that limit, with four fifths between 0.78 and 1.22 times, and all between 0.3 and 2.5. Another 70 weak scatterers, whose limit is under 5 µΩ·cm, gave 0.8 to 2.3 times, and 34 that were run with spin 0.2 to 1.9. In semimetals and other hosts with few carriers, 46 gave 0.1 to 3.3 times. That leaves out the cases that we call unresolved and ten whose guests lay in another place, and no larger amount was compared. The functionals share these errors, so their spread is no bound on them.", "lab check": "This method narrowly passed its lab check on crystals. r²SCAN (or PBEsol, for three with moments) was off by a factor of 1.32 on average, where our limit for passing is 1.35, against the measured residual resistivities of 21 crystals with 2 to 26% of vacancies or solutes. It gave 0.6 to 1.3 times the measured value, but 3.5 times for one nitride whose perfect crystal is unstable. It put in the right order all ten pairs that differ only in amount, and whose measured values differ by over 20%. None had interstitials or exchanged atoms, and none was of NiAl, TiN, Ru, Mo, Rh or Ir.", "results": {"r²SCAN": {"the residual resistivity, in µΩ·cm": 23.6, "the same from each cell alone, µΩ·cm": [22.4, 23.2, 25.1], "the same from η of 0.2 to 0.6 eV, µΩ·cm": 24.4, "the same for the perfect crystal, which should give zero, µΩ·cm": 0.3, "states at the Fermi level, per eV and atom": 0.77, "the perfect crystal's states there": 0.83}, "PBEsol": {"the residual resistivity, in µΩ·cm": 23.7, "the same from each cell alone, µΩ·cm": [22.9, 23.2, 25.1], "the same from η of 0.2 to 0.6 eV, µΩ·cm": 24.6, "the same for the perfect crystal, which should give zero, µΩ·cm": 0.3, "states at the Fermi level, per eV and atom": 0.8, "the perfect crystal's states there": 0.85}, "LDA": {"the residual resistivity, in µΩ·cm": 23.3, "the same from each cell alone, µΩ·cm": [22.3, 22.8, 24.7], "the same from η of 0.2 to 0.6 eV, µΩ·cm": 24.1, "the same for the perfect crystal, which should give zero, µΩ·cm": 0.3, "states at the Fermi level, per eV and atom": 0.8, "the perfect crystal's states there": 0.86}}, "the methods' range, as % of their mean": 2, "the resistivity over the number of defects for each 100 of all the sites, µΩ·cm": {"r²SCAN": 7.6, "PBEsol": 7.6, "LDA": 7.5}, "each element's rough share of the states at the Fermi level within the atoms' spheres, in r²SCAN, %": {"Ru": 100, "Ge": 0}, "the relaxed cells, in PBEsol": {"density, g/cm³": 12.5, "the perfect crystal's density, g/cm³": 12.7, "swelling over the perfect crystal with as many sites, % by volume (unsure by 0.5 points or more)": 0.2, "the largest principal strain of any cell against the perfect crystal, at equal volumes, % (unsure by up to 2 points)": 0.2, "rms move of the atoms from their sites, Å": 0.03, "shortest and typical distance from an atom of the first element to the nearest of the second, Å": {"Ge–Ge": [2.78, 3.74], "Ge–Ru": [2.58, 2.63], "Ru–Ru": [2.58, 2.61]}}, "the first cell": {"vectors, Å": [[5.375, -9.312, -8.5], [10.746, 0.003, 8.494], [-5.372, -9.301, 8.49]], "atoms, Å": [["Ge", 0.0, -7.76, 1.06], ["Ge", 6.72, -8.46, -0.99], ["Ge", 6.72, -10.16, -3.25], ["Ge", 5.37, -1.55, 3.17], ["Ge", 8.06, -3.1, 5.31], ["Ge", 1.34, -3.87, -1.06], ["Ru", 1.35, -14.74, 1.07], ["Ru", 2.69, -15.52, 3.17], ["Ru", 0.0, -12.41, 1.05], ["Ru", 1.35, -13.18, 3.18], ["Ru", 0.01, -12.4, 5.29], ["Ru", 1.33, -13.18, 7.42], ["Ru", -1.34, -10.09, 5.3], ["Ru", 0.0, -10.85, 7.44], ["Ru", -2.69, -7.74, 5.3], ["Ru", -1.35, -8.54, 7.43], ["Ru", 2.69, -17.06, 1.04], ["Ru", 4.03, -17.8, 3.18], ["Ru", 4.02, -14.74, 5.29], ["Ru", 5.37, -15.51, 7.42], ["Ru", 2.68, -12.39, 1.06], ["Ru", 4.03, -13.19, 3.18], ["Ru", 2.69, -12.41, 5.31], ["Ru", 4.03, -13.19, 7.42], ["Ru", 1.35, -10.11, 1.06], ["Ru", 2.69, -10.85, 3.18], ["Ru", 1.34, -10.09, 5.31], ["Ru", 2.7, -10.85, 7.42], ["Ru", 1.35, -10.07, 9.52], ["Ru", 2.72, -10.85, 11.65], ["Ru", 1.35, -8.53, 3.21], ["Ru", -0.01, -7.76, 5.3], ["Ru", 1.34, -8.52, 7.42], ["Ru", 0.0, -7.74, 9.54], ["Ru", 1.35, -8.49, 11.67], ["Ru", -1.34, -5.41, 5.31], ["Ru", 0.0, -6.2, 7.44], ["Ru", 4.03, -14.73, 1.05], ["Ru", 5.38, -15.5, 3.18], ["Ru", 2.69, -12.41, -3.2], ["Ru", 4.04, -13.17, -1.06], ["Ru", 6.72, -14.73, 5.3], ["Ru", 8.07, -15.5, 7.42], ["Ru", 5.38, -12.41, 1.06], ["Ru", 6.72, -13.18, 3.17], ["Ru", 5.37, -12.41, 5.3], ["Ru", 6.72, -13.18, 7.43], ["Ru", 5.38, -12.4, 9.53], ["Ru", 6.73, -13.18, 11.68], ["Ru", 4.0, -10.08, -3.19], ["Ru", 5.37, -10.85, -1.06], ["Ru", 4.03, -10.08, 1.05], ["Ru", 5.37, -10.86, 3.19], ["Ru", 4.03, -10.09, 5.3], ["Ru", 5.37, -10.85, 7.44], ["Ru", 4.03, -10.08, 9.54], ["Ru", 5.36, -10.85, 11.67], ["Ru", 2.69, -7.76, -3.21], ["Ru", 3.99, -8.53, -1.07], ["Ru", 2.71, -7.75, 1.07], ["Ru", 4.03, -8.54, 3.2], ["Ru", 2.69, -7.75, 5.32], ["Ru", 4.03, -8.53, 7.43], ["Ru", 2.69, -7.74, 9.55], ["Ru", 4.03, -8.52, 11.67], ["Ru", 8.07, -17.06, 5.31], ["Ru", 9.42, -17.84, 7.43], ["Ru", 1.37, -5.42, 1.07], ["Ru", 2.7, -6.19, 3.19], ["Ru", 1.34, -5.43, 5.32], ["Ru", 2.68, -6.2, 7.43], ["Ru", 6.72, -14.73, 1.05], ["Ru", 8.05, -15.52, 3.18], ["Ru", -0.01, -3.11, 1.09], ["Ru", 1.34, -3.88, 3.16], ["Ru", 5.36, -12.45, -3.2], ["Ru", 6.72, -13.18, -1.08], ["Ru", 9.4, -14.73, 9.55], ["Ru", 0.0, -15.51, 3.17], ["Ru", 8.06, -12.41, 5.3], ["Ru", 9.4, -13.18, 7.42], ["Ru", 8.07, -12.39, 9.55], ["Ru", -1.34, -13.19, 3.17], ["Ru", 6.72, -10.09, 1.09], ["Ru", 8.07, -10.86, 3.19], ["Ru", 6.71, -10.09, 5.31], ["Ru", 8.06, -10.85, 7.42], ["Ru", 6.72, -10.08, 9.56], ["Ru", 8.06, -10.85, 11.67], ["Ru", 6.72, -10.07, 13.8], ["Ru", -2.68, -10.83, 7.42], ["Ru", 5.37, -7.77, -3.2], ["Ru", 5.34, -7.75, 1.11], ["Ru", 6.71, -8.53, 3.17], ["Ru", 5.38, -7.74, 5.31], ["Ru", 6.71, -8.53, 7.41], ["Ru", 5.39, -7.75, 9.56], ["Ru", 6.72, -8.53, 11.67], ["Ru", 5.36, -7.76, 13.79], ["Ru", -4.03, -8.52, 7.43], ["Ru", 4.04, -5.46, -3.2], ["Ru", 5.37, -6.17, -1.06], ["Ru", 4.03, -5.43, 1.06], ["Ru", 5.37, -6.2, 3.2], ["Ru", 4.02, -5.41, 5.31], ["Ru", 5.36, -6.2, 7.44], ["Ru", 4.02, -5.42, 9.56], ["Ru", 5.37, -6.2, 11.68], ["Ru", 9.4, -14.73, 5.3], ["Ru", 10.75, -15.51, 7.42], ["Ru", -2.69, -12.41, 5.28], ["Ru", 4.07, -3.9, -1.09], ["Ru", 2.69, -3.12, 1.08], ["Ru", 4.02, -3.9, 3.18], ["Ru", 2.71, -3.15, 5.3], ["Ru", 4.02, -3.86, 7.45], ["Ru", 8.06, -12.41, 1.06], ["Ru", 9.4, -13.18, 3.18], ["Ru", 1.34, -0.77, 1.07], ["Ru", 2.69, -1.57, 3.15], ["Ru", 8.07, -10.85, -1.04], ["Ru", 0.0, -17.06, 1.05], ["Ru", 6.73, -8.54, -5.35], ["Ru", 10.74, -12.41, 5.31], ["Ru", 1.34, -13.19, -1.07], ["Ru", 9.41, -10.08, 1.05], ["Ru", 10.75, -10.85, 3.17], ["Ru", 9.4, -10.09, 5.3], ["Ru", 10.74, -10.86, 7.42], ["Ru", 9.4, -10.1, 9.54], ["Ru", 0.0, -10.86, 3.19], ["Ru", 8.06, -7.76, -3.19], ["Ru", 9.43, -8.54, -1.05], ["Ru", 8.08, -7.74, 1.11], ["Ru", 9.41, -8.54, 3.19], ["Ru", 8.06, -7.76, 5.29], ["Ru", 9.4, -8.52, 7.4], ["Ru", 8.03, -7.74, 9.56], ["Ru", -1.35, -8.53, 3.21], ["Ru", 1.35, -14.74, 5.29], ["Ru", 8.07, -6.16, -1.05], ["Ru", 6.72, -5.44, 1.06], ["Ru", 8.05, -6.19, 3.2], ["Ru", 6.71, -5.46, 5.31], ["Ru", 8.06, -6.21, 7.43], ["Ru", 6.71, -5.43, 9.56], ["Ru", 8.05, -6.2, 11.67], ["Ru", 12.09, -14.74, 5.3], ["Ru", 2.7, -15.5, -1.08], ["Ru", 5.38, -3.1, 1.03], ["Ru", 6.74, -3.91, 3.15], ["Ru", 5.34, -3.1, 5.34], ["Ru", 6.73, -3.89, 7.46], ["Ru", 10.74, -12.41, 1.06], ["Ru", 12.09, -13.18, 3.19], ["Ru", -1.34, -10.07, 9.52], ["Ru", 9.43, -10.07, -3.18], ["Ru", 10.74, -10.86, -1.07], ["Ru", 12.11, -10.09, 5.3], ["Ru", 2.69, -10.86, -1.06], ["Ru", 10.75, -7.76, 1.07], ["Ru", 12.09, -8.53, 3.18], ["Ru", 10.74, -7.75, 5.32], ["Ru", 1.37, -8.53, -1.1], ["Ru", 9.41, -5.43, 1.06], ["Ru", 10.75, -6.21, 3.17], ["Ru", 9.4, -5.46, 5.3], ["Ru", 10.72, -6.21, 7.42], ["Ru", 9.37, -5.41, 9.56], ["Ru", 0.0, -6.2, 3.22], ["Ru", 2.69, -12.41, 9.56], ["Ru", 9.41, -3.88, 3.15], ["Ru", 9.38, -3.89, 7.44], ["Ru", 8.06, -3.11, 9.54], ["Ru", -1.36, -3.88, 3.19], ["Ru", 6.69, -0.74, 5.34], ["Ru", 8.06, -1.54, 7.46], ["Ru", 12.09, -10.08, 1.06], ["Ru", 13.43, -10.86, 3.17], ["Ru", 5.38, -17.07, 5.3], ["Ru", 12.08, -8.52, -1.06], ["Ru", 13.44, -7.76, 1.05], ["Ru", 4.03, -8.54, -5.31], ["Ru", 6.72, -14.73, 9.54], ["Ru", 13.44, -6.21, 3.18], ["Ru", 12.09, -5.43, 5.27], ["Ru", 2.72, -6.23, -1.07], ["Ru", 10.77, -3.08, 5.29], ["Ru", 4.05, -10.05, 13.79], ["Ru", 10.74, -1.51, 7.43], ["Ru", 14.77, -10.08, 1.06], ["Ru", 5.37, -10.86, -5.36]]}, "run_times": ["relaxations with the learned potential PET-MAD, and not DFT, 4 runs (192 atoms): 19 to 36 s each on 4 vCPUs (AMD EPYC, Intel Xeon).", "PBEsol relaxation, in VASP, 4 runs (192 atoms): 1,174 to 1,445 s each on 32 vCPUs (AMD EPYC, Intel Xeon).", "r²SCAN single point with optical matrix elements, in VASP, 6 runs (192 atoms): 1,785 to 3,967 s each on 32 vCPUs (AMD EPYC, Intel Xeon).", "PBEsol single point with optical matrix elements, in VASP, 6 runs (192 atoms): 1,512 to 3,880 s each on 32 vCPUs (AMD EPYC, Intel Xeon).", "LDA single point with optical matrix elements, in VASP, 6 runs (192 atoms): 1,938 to 3,692 s each on 32 vCPUs (AMD EPYC, Intel Xeon)."]}